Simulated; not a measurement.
{"formula": "ScF3", "space_group": "Pm-3m", "property": "point defect", "of": {"defect": "F vacancy"}, "method": {"name": "DD-RSH-CAM supercell at one k-point, with the atoms held where r²SCAN left them after a search in PBEsol, and corrected for its size", "program": "VASP 6.6.1, with our DFT code for the band gap and the permittivities, and pydefect 0.10.1 for the correction", "known_error": "Seven anion vacancies' levels were 0.2 eV from measured ones on average."}, "notes": ["Charges from +1 to −1 were calculated, in a supercell of 48 atoms whose images lie 9.9 Å apart. There, at one mean-value k-point, away from Γ, VASP relaxed eight defect structures with PBEsol, and then, with r²SCAN, the best at each charge that the defect held. A relaxation stops, often at its first step in the second functional, once it is predicted to gain under 4 meV more in the first or 8 meV in the second, and that gain is counted. One that runs out of steps may have up to 50 meV left. The size correction (after Kumagai and Oba) uses a static permittivity of 7.4.", "The remaining notes are on the crystal's structure and ground state.", "The gap of a halide in r²SCAN is typically 25 to 35% too narrow, by our tests."], "caution": "Some of these results are doubtful; see the notes after them.", "values": {"host_band_gap_eV": 14.09, "stable_charges": [1, 0, -1], "transition_levels": [{"charges": "+1/0", "above_valence_band_eV": 10.43, "below_conduction_band_eV": 3.67}, {"charges": "0/-1", "above_valence_band_eV": 11.81, "below_conduction_band_eV": 2.28}]}, "structure": {"cell": {"a": 4.03}, "sites": [["Sc", "1a", 0, 0, 0], ["F", "3d", 0.5, 0, 0]], "relaxed_in": "r²SCAN", "starting_structure": "a calculated one from the Materials Project"}, "ground_state": {"method": "r²SCAN", "program": "our DFT code", "energy_above_hull_meV_per_atom": 0, "magnetic_order": "none"}, "notes_on_the_results": {"notes": ["VASP then ran DD-RSH-CAM on three of the defect's structures and on the perfect cell, with the atoms held. Those are the states that were stable in r²SCAN or might become so, and the hybrid hasn't tested any other charge. The valence-band top is the perfect cell's highest level, moved by r²SCAN's step from its k-point to the true top, and the gap of 14.1 eV is DD-RSH-CAM's by our DFT code. DD-RSH-CAM's share of exact exchange falls from 100% at short range to 47% at long range, which is the inverse of the crystal's electronic permittivity, and is half way between at 0.4 Å.", "As the Fermi level rises through the gap, the defect's charge goes from +1 to 0, then −1. (+1/0) lies 10.43 eV above the valence-band top and 3.67 eV below the conduction-band bottom. (0/−1) lies 11.81 eV above the valence-band top and 2.28 eV below the conduction-band bottom.", "Counting from the valence-band top, the study from r²SCAN's energies, in HSE06's gap of 8.8 eV, has (+1/0) at 6.99 eV; (0/−1) at 8.22 eV. That puts (+1/0) 1.81 eV and (0/−1) 0.58 eV below HSE06's conduction-band bottom.", "At a charge of +1, its 2 nearest Sc (at first 2.02 Å away) move about 0.15 Å outwards. At a charge of 0, with one unpaired electron and 92% of the atoms' spin on two Sc, its 2 nearest Sc (at first 2.02 Å away) move about 0.1 Å inwards. At a charge of −1, its 2 nearest Sc (at first 2.02 Å away) move about 0.3 Å inwards.", "In the study in r²SCAN, the last electron at a charge of −1 is bound hardly more deeply, if at all, than one that traps itself in the perfect crystal, which gains 0.89 eV with its self-interaction avoided. So it may belong or pass to the host, and that charge may not be stable. In our tests on seven alkali halides, DD-RSH-CAM's gap was within 0.45 eV of the measured one in five, and 0.8 and 1.3 eV too wide in the two fluorides. So this gap may be too wide, and levels may lie nearer one edge or both than is given.", "The remaining notes are on the crystal's structure and ground state.", "The crystal's relaxation began in space group R32 with 4 atoms in the primitive cell, and ended within 0.03 Å of the higher symmetry of space group Pm-3m."]}, "run_times": {"this_property": ["Our DFT code, r²SCAN DFPT permittivity and Born charges with their ground state (4 atoms, 128 k-points, further k-points of its own for the field's response): 8 s on 4 vCPUs (AMD EPYC).", "Our DFT code, RPA@r²SCAN dielectric matrix at one q-point with its ground state (4 atoms, 2×2×2 k-mesh, 588 empty bands, 150 eV screening cutoff): 5 s on 4 vCPUs (Intel Xeon).", "Our DFT code, DD-RSH-CAM single point (4 atoms, 5×5×5 k-mesh): 6 s on 16 vCPUs (AMD EPYC).", "Our DFT code, DD-RSH-CAM's screened stand-in single point with band energies (4 atoms, 5×5×5 k-mesh, bands at 1 k-point): 9 s on 16 vCPUs (AMD EPYC).", "Our DFT code, r²SCAN single point (4 atoms, 128 k-points): 5 s on 4 vCPUs (AMD EPYC).", "Our DFT code, HSE06 single point with band energies (4 atoms, 5×5×5 k-mesh, bands at 1 k-point): 17 s on 16 vCPUs (AMD EPYC).", "Our DFT code, r²SCAN single point with band energies (4 atoms, 7×7×7 k-mesh, bands at 4 k-points): 3 s on 4 vCPUs (AMD EPYC).", "Our DFT code, r²SCAN DFPT Γ-point phonons, permittivity and Born charges with their ground state (4 atoms, 128 k-points, further k-points of its own for the field's response): 9 s on 4 vCPUs (AMD EPYC).", "pydefect, finite-size charge corrections, 9 runs: 2 to 3 s each on 4 vCPUs, summing to 19 s.", "Its runs, timed or not, include those on the perfect crystal, and the semilocal search for the defect's structures."]}}